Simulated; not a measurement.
{"material": "amorphous La₆₀Al₂₁Zr₁₀Ta₉ oxide", "family": "amorphous high-κ oxides", "design": {"base": "La", "second": "Zr", "second_percent": 10, "third": "Al", "third_percent": 21, "fourth": "Ta", "fourth_percent": 9, "nitrogen": 0}, "nominal_atomic_percent": {"Al": 7.95, "La": 22.73, "O": 62.12, "Ta": 3.41, "Zr": 3.79}, "method": "One cell of this glass, which learned potentials quenched from the melt and DFT then relaxed. One cell's values scatter about the glass's. Springs kept the hot anions from pairing. So fast a quench leaves more disorder than a real glass has, and the composition may really crystallise or unmix. VASP then calculated the cells in r²SCAN+rVV10 at one k-point, without spin. A cell counts as relaxed if no force is over 0.15 eV/Å. A learned potential proposes how the ions follow a strain or a field, and directions in which it slides are pinned. That can leave one cell's modulus a fifth too high. The moduli are Voigt's averages, an upper bound. Neighbours are counted within 1.32 times the cation's usual distance to its three nearest anions, and their means are over the cations. The mean bond length averages each kind of bond's median. The formation energy is from the elements' crystals and molecules, whose runs had their own cutoff and k-meshes, with no correction. The electrons' responses are plain r²SCAN's. The spectrum is of independent electrons on a finer mesh, with the empty bands raised by HSE06's shift. Tauc's line is fitted where α is 30,000 to 200,000 per cm, and no gap is given where it ends well below the cells' lowest transitions. The index is at 633 nm, from ε∞ in a finite field, with that spectrum's dispersion.", "check_against_measurements": {"summary": "Against measurements on dense films and bulk glasses of oxides and oxynitrides, this method's mean error, and its root-mean-square error in a change, were: density 1% low and 5% (45 cases); Young's modulus 18% low and 21% (29 cases); index 1% high and 3% (34 cases); dielectric constant κ 3% low and 37% (76 cases); Tauc gap 13% low and 23% (31 cases, and 1 with no value). Over amorphous materials of all sorts, they were 1% high and 2% for 50 bond lengths, and 1% high and 13% for 53 coordination numbers. No formation energy or thermal conductivity was compared.", "properties": {"density": {"bar": "met", "least_change_taken_as_resolved": "12%"}, "Young's modulus": {"bar": "missed, with an error in a change of 21% (23% among films), against a bar of 11% and 64% for predicting no change", "least_change_taken_as_resolved": "26%"}, "refractive index": {"bar": "missed, with an error in a change of 4.1% among films, against a bar of 3.5% and 19% for predicting no change", "least_change_taken_as_resolved": "7%"}, "dielectric constant κ": {"bar": "missed, with an error in a change of 37% (45% among films), against a bar of 15% and 90% for predicting no change", "least_change_taken_as_resolved": "57%"}, "Tauc gap": {"bar": "missed, with an error in a change of 23%, against a bar of 9% and 39% for predicting no change", "least_change_taken_as_resolved": "26%"}, "mean bond length": {"bar": "missed, with an error in a change of 2.7% among films, against a bar of 2% and 22% for predicting no change", "least_change_taken_as_resolved": "4%"}, "mean coordination number": {"bar": "missed, with an error in a change of 13% (15% among films), against a bar of 10% and 69% for predicting no change", "least_change_taken_as_resolved": "17%"}}}, "known_limit": "In the comparison with measurements, five of nine films with much La or Zr had a calculated κ of 1.6 to 1.8 times the measured one, though two of LaLuO₃ had a third too little. So a rise in κ that comes from adding either may not be real.", "atoms_in_the_cell": {"Al": 8, "La": 23, "O": 62, "Ta": 3, "Zr": 4}, "density_g_per_cm3": 5.836, "youngs_modulus_gpa": 95.757, "mean_coordination": 6.0, "mean_bond_length_angstrom": 2.296, "formation_energy_ev_per_atom": -3.598, "static_dielectric_constant": 21.097, "refractive_index": 2.002, "tauc_gap_ev": 5.353, "bulk_modulus_gpa": 94.539, "shear_modulus_gpa": 35.967, "electronic_dielectric_constant": 3.891, "hse06_gap_between_levels_at_gamma_ev": 5.342, "failures": [], "structure_from_the_learned_potential": {"cubic_cell_side_angstrom": 11.496, "positions_angstrom": {"Al": [[8.766, 9.172, 3.082], [3.486, 1.34, 3.651], [8.614, 10.839, 9.521], [5.631, 7.506, 11.151], [7.759, 9.631, 0.407], [6.119, 2.631, 2.96], [4.579, 3.524, 9.24], [5.57, 0.718, 5.602]], "La": [[5.748, 0.537, 9.282], [3.32, 7.72, 2.101], [6.652, 6.148, 2.469], [10.593, 5.378, 7.974], [8.445, 10.951, 6.216], [0.36, 6.157, 2.932], [3.863, 4.026, 0.761], [2.123, 1.204, 10.035], [1.552, 6.4, 10.348], [4.479, 6.307, 7.872], [0.033, 9.608, 0.462], [5.091, 10.934, 1.434], [10.425, 1.71, 8.403], [9.02, 0.822, 1.445], [2.171, 2.337, 6.513], [0.573, 10.454, 4.198], [8.943, 6.584, 5.157], [0.656, 2.069, 2.559], [5.357, 8.595, 5.059], [11.443, 9.102, 8.265], [7.568, 3.785, 10.362], [6.922, 3.474, 6.254], [9.463, 6.727, 0.188]], "O": [[11.374, 1.573, 10.569], [4.453, 8.815, 0.005], [4.672, 6.514, 3.827], [9.479, 2.014, 3.452], [3.66, 2.244, 8.495], [3.631, 4.882, 9.823], [8.51, 6.139, 9.485], [0.88, 9.339, 6.212], [3.101, 7.815, 9.345], [2.275, 0.32, 2.925], [3.854, 0.815, 5.287], [2.82, 2.982, 3.888], [3.852, 11.332, 10.93], [4.687, 9.337, 2.975], [7.574, 9.744, 8.572], [6.68, 7.086, 6.748], [11.087, 7.782, 10.219], [1.414, 7.818, 0.83], [10.198, 2.923, 1.049], [5.152, 4.129, 2.777], [9.441, 5.973, 2.676], [7.577, 8.024, 3.788], [5.323, 2.75, 10.66], [6.311, 1.949, 4.557], [7.207, 7.964, 0.394], [9.912, 8.548, 1.848], [9.904, 10.894, 8.275], [6.002, 4.183, 8.417], [4.354, 10.225, 8.53], [0.385, 1.446, 4.916], [1.656, 2.987, 0.409], [2.128, 5.549, 4.934], [9.818, 3.683, 9.793], [9.465, 7.681, 7.35], [11.17, 6.707, 5.117], [10.971, 4.031, 3.627], [0.024, 3.375, 6.853], [11.383, 5.276, 0.426], [7.984, 4.926, 0.796], [0.791, 4.279, 9.537], [6.332, 10.658, 5.369], [2.667, 5.343, 2.304], [3.549, 7.679, 6.277], [6.668, 10.784, 11.182], [8.174, 1.066, 9.644], [0.945, 6.864, 7.743], [11.138, 11.432, 1.98], [7.605, 4.428, 3.93], [9.082, 1.663, 6.346], [9.236, 10.079, 11.01], [4.562, 4.404, 5.771], [6.266, 1.251, 7.121], [1.605, 8.236, 3.784], [7.791, 10.28, 2.059], [9.129, 4.487, 6.304], [5.007, 6.244, 0.703], [7.406, 2.493, 1.776], [4.763, 1.536, 2.434], [9.619, 9.961, 4.414], [5.905, 7.291, 9.462], [1.606, 10.144, 9.998], [1.138, 1.001, 8.013]], "Ta": [[3.441, 9.566, 9.956], [3.676, 4.836, 4.153], [11.385, 3.514, 11.042]], "Zr": [[10.352, 2.83, 5.247], [1.555, 7.442, 5.804], [7.687, 7.662, 8.378], [9.038, 3.931, 2.517]]}}, "structure_relaxed_by_dft": {"cubic_cell_side_angstrom": 11.475, "positions_angstrom": {"Al": [[8.766, 9.092, 3.036], [3.559, 1.362, 3.645], [8.571, 10.898, 9.599], [5.604, 7.496, 11.125], [7.702, 9.602, 0.425], [6.234, 2.741, 3.003], [4.594, 3.468, 9.237], [5.618, 0.675, 5.609]], "La": [[5.692, 0.439, 9.212], [3.344, 7.703, 2.107], [6.658, 6.117, 2.462], [10.661, 5.307, 7.835], [8.55, 10.736, 6.221], [0.325, 6.146, 2.979], [3.847, 4.01, 0.784], [2.12, 1.226, 10.011], [1.56, 6.386, 10.329], [4.529, 6.256, 7.879], [0.039, 9.562, 0.459], [5.039, 10.996, 1.436], [10.401, 1.726, 8.392], [9.011, 0.74, 1.526], [2.199, 2.265, 6.48], [0.633, 10.436, 4.171], [8.904, 6.692, 5.229], [0.716, 2.053, 2.511], [5.31, 8.596, 5.043], [11.399, 9.143, 8.258], [7.54, 3.354, 10.649], [6.9, 3.423, 6.297], [9.402, 6.713, 0.014]], "O": [[11.351, 1.599, 10.548], [4.441, 8.807, 0.011], [4.677, 6.514, 3.846], [9.429, 2.005, 3.435], [3.645, 2.221, 8.452], [3.641, 4.843, 9.786], [8.758, 6.515, 9.179], [0.904, 9.355, 6.22], [3.128, 7.751, 9.343], [2.367, 0.34, 2.87], [3.89, 0.766, 5.273], [2.823, 2.967, 3.912], [3.808, 11.295, 10.894], [4.633, 9.381, 2.982], [7.427, 9.948, 8.62], [6.643, 7.092, 6.713], [11.132, 7.814, 10.227], [1.474, 7.828, 0.821], [10.096, 2.874, 0.974], [5.087, 4.148, 2.773], [9.34, 5.934, 2.868], [7.549, 8.002, 3.787], [5.209, 2.634, 10.686], [6.321, 1.903, 4.563], [7.18, 7.928, 0.395], [9.875, 8.435, 1.786], [9.871, 10.928, 8.384], [6.064, 4.077, 8.477], [4.286, 10.175, 8.484], [0.4, 1.386, 4.864], [1.635, 3.035, 0.389], [2.109, 5.541, 4.965], [9.74, 3.767, 9.774], [9.214, 8.361, 7.039], [11.132, 6.636, 5.272], [11.006, 3.957, 3.538], [0.049, 3.341, 6.796], [11.301, 5.268, 0.465], [8.013, 4.93, 0.798], [0.749, 4.287, 9.478], [6.389, 10.589, 5.458], [2.63, 5.34, 2.348], [3.545, 7.643, 6.313], [6.647, 10.794, 11.195], [8.176, 1.146, 9.804], [0.914, 6.883, 7.768], [11.175, 11.392, 1.985], [7.424, 4.147, 3.703], [9.134, 1.572, 6.335], [9.19, 10.05, 11.031], [4.552, 4.379, 5.791], [6.237, 1.274, 7.138], [1.578, 8.185, 3.803], [7.764, 10.217, 2.079], [9.103, 4.435, 6.136], [4.986, 6.224, 0.695], [7.367, 2.441, 1.625], [4.829, 1.608, 2.442], [9.684, 9.887, 4.313], [5.928, 7.344, 9.434], [1.57, 10.123, 9.973], [1.113, 0.987, 8.003]], "Ta": [[3.399, 9.527, 9.941], [3.664, 4.832, 4.159], [11.312, 3.533, 11.005]], "Zr": [[10.33, 2.761, 5.207], [1.567, 7.443, 5.83], [7.619, 7.873, 8.291], [9.069, 3.927, 2.484]]}}, "run_times": ["melt and quench on the learned potential PET-MAD-S 1.6 (with VASP's single points, to correct its pressure), 6 runs (98 to 101 atoms): 4,622 to 13,225 s each on 4 vCPUs (AMD EPYC, Intel Xeon).", "r²SCAN+rVV10 relaxation in VASP, 6 runs (98 to 101 atoms): 484 to 2,150 s each on 16 vCPUs (AMD EPYC, Intel Xeon).", "r²SCAN response to a field in VASP, 4 runs (98 to 100 atoms): 3,231 to 4,818 s each on 16 vCPUs (AMD EPYC).", "r²SCAN+rVV10 force constants in VASP, 4 runs (98 to 100 atoms): 894 to 1,394 s each on 16 vCPUs (AMD EPYC, Intel Xeon).", "r²SCAN+rVV10 elastic constants in VASP, 6 runs (98 to 101 atoms): 945 to 2,545 s each on 16 vCPUs (AMD EPYC, Intel Xeon).", "HSE06 levels in VASP, 4 runs (98 to 100 atoms): 424 to 553 s each on 16 vCPUs (AMD EPYC, Intel Xeon).", "r²SCAN optical spectrum in VASP, 4 runs (98 to 100 atoms): 864 to 2,116 s each on 16 vCPUs (AMD EPYC, Intel Xeon).", "r²SCAN response to a field in VASP (again, by damped steps, as the Born charges had missed their sum rule) (100 atoms): 5,344 s on 16 vCPUs (AMD EPYC)."]}